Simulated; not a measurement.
{"formula": "TbRh2B2C", "space_group": "I4/mmm", "property": "surface energy and work function", "of": {"face": "(0 0 1)", "terminations": ["B, with 2 Rh at 1.09 Å beneath it as cut", "TbC, with B at 1.49 Å beneath it as cut"]}, "method": {"name": "r²SCAN on a slab", "program": "our DFT code", "known_error": "In our r²SCAN tests, work functions were 0.2 eV too low on average and up to 0.7 (37 faces of 16 crystals), and five elements' mean surface energies within 21% of measurement; compounds' are untested."}, "notes": ["The surface stress is rough: in our test on one face of a metal, it went from 0.8 to 1.9 N/m with the mesh and the thickness.", "The cut breaks 28.1 Tb–Rh (3.20 Å) and 7.0 B–C (1.49 Å) bonds per nm², besides 35.1 Tb–B (3.06 to 3.66 Å) contacts, for the two new faces together.", "The slab's two sides differ, so its energy and stress are their means, and any pair of numbers is in the order of the terminations.", "The slab is bare and stoichiometric. A learned potential (PET-OMat) chose its cut and starting positions, from which r²SCAN relaxed it, with its middle held. A reconstruction may have been missed, and no other thickness was tried.", "The remaining notes are on the crystal's structure and ground state.", "Tb is calculated as trivalent, with its 4f electrons held in the core, so their moment and levels are left out. Its PAW file is pslibrary's, regenerated with an added f projector that was set by agreement with VASP."], "values": {"mean_surface_energy_J_per_m2": 2.03, "work_function_eV": [5.57, 3.71], "mean_tensile_surface_stress_averaged_over_directions_N_per_m": 1.4, "outer_atoms_move_out_from_slab_middle_A": [{"B": -0.36}, {"Tb": -0.07, "C": 0.1}]}, "structure": {"cell": {"a": 3.776, "c": 10.315}, "sites": [["Tb", "2a", 0, 0, 0], ["Rh", "4d", 0, 0.5, 0.25], ["B", "4e", 0, 0, 0.3553], ["C", "2b", 0, 0, 0.5]], "relaxed_in": "r²SCAN", "starting_structure": "a calculated one from the Materials Project", "slab": {"atoms": 18, "thickness_A": 15.5, "surface_cell": {"a": 3.78, "b": 3.78, "gamma": 90.0}}}, "ground_state": {"method": "r²SCAN", "program": "our DFT code", "energy_above_hull_meV_per_atom": 0, "magnetic_order_without_4f_moments": "none"}, "run_times": {"this_property": ["The learned potential PET-OMat, first guess at the structure, which DFT may not use (6 atoms): 9 s on 4 vCPUs (Intel Xeon).", "The learned potential PET-OMat, screening and relaxations of candidate slabs, 3 runs (at most 112 atoms): from 45 s (1 face) to 3.4 min (12 faces) on 16 vCPUs, summing to 5.2 min.", "Our DFT code, r²SCAN relaxation in a fixed cell, 4 runs (cell with vacuum): from 17 s (18 atoms, 100 k-points, 5 steps) to 93 s (48 atoms, 35 k-points, 6 steps) on 16 vCPUs, summing to 3.6 min.", "Our DFT code, r²SCAN single point, 5 runs: from 30 s (18 atoms, 225 k-points, cell with vacuum) to 69 s (48 atoms, 80 k-points, cell with vacuum) on 16 vCPUs, summing to 3.6 min.", "Our DFT code, r²SCAN single point, 3 runs (6 atoms): from 34 s (2,925 k-points) to 78 s (3,080 k-points) on 4 vCPUs, summing to 2.7 min.", "Together these used 3.5 vCPU-hours.", "These runs were for 4 cuts of its faces together."]}}